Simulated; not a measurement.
{"formula": "TiRu3O8", "space_group": "Immm", "property": "barrier to an atom's migration", "of": {"atom": "O", "mechanism": "vacancy", "path": "the easiest"}, "method": {"name": "r²SCAN in a supercell, on paths from nudged elastic bands in the learned potential PET-OMat", "program": "The DFT code, with UPET 0.3.1 and ASE 3.30 for the paths"}, "notes": ["The barrier is the least energy, above the lowest form of one isolated vacancy, at which the hops that were found join into an endless path. The energy to make the vacancy, its binding to other defects, and zero-point motion are left out.", "The supercell has 48 atoms and repeats every 8.8 Å, with the crystal's lattice held. The vacancy is neutral, since the crystal comes out as a metal. If the real one has a gap, its vacancy may be charged, and have another barrier.", "PET-OMat takes no spins as input, and learned mostly from parallel ones.", "An element's sites are numbered in the order in which the structure lists them.", "Fixed settings of the search for hops, unless a run says otherwise: BFGS relaxes the defect's forms to 0.015 eV/Å or for 150 steps, whichever comes first. A band starts with 5 to 9 images between its ends, and has springs of 1 eV/Å² and the improved tangent. FIRE moves it to 0.3 eV/Å or for 25 steps, and then, with its top image climbing and looser limits for the others, to 0.04 eV/Å or for 80 steps. A band that passes a resting place is split there. A top image that hasn't settled is then moved on its own, by BFGS. A hop is given up if its ends relax to other places, if over 0.12 eV/Å is left on its top image, or if an atom jumps over 2.2 Å between images. In a larger cell BFGS relaxes each form and saddle to 0.01 eV/Å or for 110 steps, with a saddle kept from moving along its band. Any band still running 120 minutes into the search is stopped, and so is any relaxation at 180 minutes.", "Fixed settings of DFT's correction of a hop: it takes up to 10 quasi-Newton steps, which start from the potential's force constants and move no atom over 0.2 Å. They end once the next is predicted to change the energy by under 0.02 eV, or 0.06 after the last that is allowed, and that change is added. A saddle whose first forces reach 0.15 eV/Å (rms) is also tested by a step off it, if any step is left.", "The remaining notes are on the crystal's structure and ground state.", "Without a U, r²SCAN can turn an insulating oxide or halide with moments into a metal.", "r²SCAN can give a metal moments that are too large, or that the real one lacks, and can choose the wrong order."], "caution": "Some of these results are doubtful; see the notes after them.", "values": {"barrier_eV": 1.74, "path_crosses_the_crystal": "along b", "hops_calculated_in_DFT": [{"between": "O1 and O1", "length_Å": 2.52, "direction": "along b", "saddle_above_the_lowest_form_eV": 1.4}, {"between": "O1 and O3", "length_Å": 2.8, "saddle_above_the_lowest_form_eV": 1.74}, {"between": "O1 and O3", "length_Å": 2.79, "saddle_above_the_lowest_form_eV": 1.78}, {"between": "O3 and O3", "length_Å": 2.84, "direction": "along a", "saddle_above_the_lowest_form_eV": 1.98}], "neighbours_of_the_moving_atom": {"at_the_limiting_saddle": "1 Ti at 1.81 Å and 1 Ru at 2.05 Å", "nearest_other_atom_there": "O at 2.49 Å", "nearest_Ti_there_had_they_not_moved": "1.60 Å", "nearest_Ti_when_it_is_on_its_lattice_site": "1 at 1.93 Å"}, "by_the_learned_potential_alone": {"barrier_without_size_correction_eV": 1.6, "energies_along_the_limiting_hop_without_size_correction_eV": [0.02, 0.06, 0.69, 1.38, 1.6, 0.78, 0.52], "limiting_hop_bows_by_Å": 0.2}}, "structure": {"cell": {"a": 5.901, "b": 6.562, "c": 6.548}, "sites": [["Ti", "2a", 0, 0, 0], ["Ru", "2b", 0, 0.5, 0.5], ["Ru", "4f", 0.2579, 0.5, 0], ["O", "4g", 0, 0.3082, 0], ["O", "4h", 0, 0.2101, 0.5], ["O", "8m", 0.2402, 0, 0.2002]], "relaxed_in": "r²SCAN", "starting_structure": "an ordered model of a disordered alloy, made by putting other elements into a structure from the Materials Project or the Crystallography Open Database and relaxing it with the learned potential PET-OMat"}, "ground_state": {"method": "r²SCAN", "program": "dft", "energy_above_hull_meV_per_atom": 43, "magnetic_order": "antiferromagnetic", "kind_of_order_is_decided_in_this_method": false}, "notes_on_the_results": {"notes": ["The potential's own values come from structures that the learned potential PET-OMat relaxed and DFT didn't. The potential was trained on PBE.", "In PET-OMat the perfect supercell is slightly unstable: relaxed from small random shifts, its atoms end up to 0.12 Å from their sites, and its energy falls by 2.2 meV per atom, or 0.11 eV in all. The hops are those of the distorted supercell, with one of each kind standing for the rest, though sites that should be alike differ by 0.03 eV.", "As the potential relaxes it in this supercell, without DFT, the vacancy is lowest at O1. It is 0.45 eV higher at O2 and 0.49 eV higher at O3.", "The barrier isn't corrected for the strain between the defect and its periodic copies, which is often worth 0.1 eV. The potential's correction, from a cell of 288 atoms (15.0 Å), wasn't applied, since its energies, on structures that it relaxed and DFT didn't, shift there against each other by up to 0.59 eV, which is more than strain would explain, so the cell's size may matter more than usual.", "The supercell's net moment is 0.3 μB with the vacancy at rest, and 0.3 at the saddle. Each was started from one pattern of spins, and other states of the spins or orbitals, which weren't searched, could shift the barrier.", "On the potential's vacancy and saddle, r²SCAN found forces of 0.42 eV/Å (rms). Relaxing them in r²SCAN moved atoms by up to 0.18 Å. That took 4 steps for the vacancy and 4 steps for the saddle.", "Joining hops into one network in all three directions takes 1.83 eV with a size correction, by a calculation that rests partly on structures which only the potential relaxed.", "In the supercell the potential has 1.60 eV for the saddle that limits its own easiest path, and on the same structures, with no atom moved, a second potential, MACE-MPA-0, has 1.55 eV.", "The search follows a limited number of forms and hops, and can miss a lower path. Of 17 candidate hops, 8 were followed to a saddle.", "The remaining notes are on the crystal's structure and ground state.", "The magnetic order is undecided, since the lowest states are too close to rank with confidence.", "The ground state leaves out spin–orbit coupling, which is strong on Ru, and can change or remove the moments, and with them the order and any gap."]}, "run_times": {"this_property": ["The learned potential PET-OMat, relaxations and nudged elastic bands for a vacancy's hops (47 atoms, at least 8 paths, minima and saddles relaxed again with 287 atoms): 5.5 min on 16 vCPUs (AMD EPYC).", "The learned potential PET-OMat, finite-difference Hessian to precondition DFT's steps, 5 runs (47 atoms): 29 to 32 s each on 4 vCPUs (AMD EPYC), summing to 2.5 min.", "r²SCAN single point, 29 runs (47 atoms, 5×5×5 k-mesh, spin-polarised): 2.1 to 5.4 min each on 16 vCPUs (AMD EPYC), summing to 92 min.", "Together these used 26 vCPU-hours."]}}